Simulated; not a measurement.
{"formula": "TaIrAu", "space_group": "Imm2", "property": "plasma frequency and Fermi velocity", "method": {"name": "r²SCAN", "program": "The DFT code and BoltzTraP2 26.3.1", "known_error": "In our tests on 28 metals, its plasma frequencies missed the measured ones by 13% in the median and were mostly too high, most of all in the magnets Fe and FeSn, at 1.7 and 2.6 times the measured."}, "notes": ["BoltzTraP2 interpolated the bands from 645 irreducible k-points. The sums over the Fermi surface are at 300 K, without spin–orbit coupling. The plasma frequency is Drude's, unscreened. All electrons are taken to have one mean free path λ, which isn't calculated. Correlations that make electrons heavier are left out."], "values": {"plasma_frequency_eV": 4.61, "rms_fermi_velocity_1e5_m_per_s": 5.51, "resistivity_times_mean_free_path_1e-16_ohm_m2": 13.3, "lowest_plasma_frequency_eV": 2.64, "highest_plasma_frequency_eV": 5.8, "resistivity_times_mean_free_path_along_best_axis_1e-16_ohm_m2": 8.18, "resistivity_times_mean_free_path_along_worst_axis_1e-16_ohm_m2": 45.7}, "structure": {"cell": {"a": 2.951, "b": 3.821, "c": 8.625}, "sites": [["Ta", "2a", 0, 0, 0], ["Ir", "2a", 0, 0, 0.3494], ["Au", "2a", 0, 0, 0.6745]], "relaxed_in": "r²SCAN", "starting_structure": "a calculated one from the Alexandria database"}, "ground_state": {"method": "r²SCAN", "program": "dft", "energy_above_hull_meV_per_atom": 64, "magnetic_order": "none"}, "notes_on_the_results": {"notes": ["The plasma frequency is 5.80 eV along a, 4.80 along b and 2.64 along c, with a root mean square of 4.61. On their own k-mesh, these sums have 0.43 states per eV and atom at the Fermi level.", "The resistivity times λ is 8.18 × 10⁻¹⁶ Ω m² along a, 12.3 along b and 45.7 along c, with a harmonic mean of 13.3."]}, "run_times": {"this_property": ["r²SCAN single point with band energies, 3 runs (3 atoms, 1,024 k-points): from 15 s (bands at 320 k-points) to 32 s (bands at 645 k-points) on 4 vCPUs, summing to 67 s.", "BoltzTraP2, band interpolation and Boltzmann transport, 2 runs (3 atoms, 3 bands): 12 s (249 irreducible k-points) and 13 s (645 irreducible k-points) on 4 vCPUs (AMD EPYC).", "Together these used 6.1 vCPU-minutes."]}}